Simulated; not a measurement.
{"formula": "TiRh6Ge", "space_group": "P4/mmm", "property": "electric field gradients and quadrupole couplings", "method": {"name": "r²SCAN", "program": "dft", "known_error": "In our tests on 74 crystals, 83 quadrupole couplings of various elements lay typically 10% from the measured ones, and within 25% four times in five, though small ones can be far off."}, "notes": ["The gradients are for atoms at rest. Vzz is the tensor's principal value of largest size. A coupling is the size of eQVzz/h, for the isotope's tabulated quadrupole moment Q (Stone, IAEA, INDC(NDS)-0833, 2021). A site's number counts its element's sites in the structure's order."], "caution": "Some of these results are doubtful; see the notes after them.", "structure": {"cell": {"a": 5.406, "c": 3.8}, "sites": [["Ti", "1a", 0, 0, 0], ["Rh", "2f", 0, 0.5, 0], ["Rh", "4k", 0.251, 0.251, 0.5], ["Ge", "1c", 0.5, 0.5, 0]], "relaxed_in": "r²SCAN", "starting_structure": "a calculated one from the Alexandria database"}, "values": {"sites": {"Ti": {"Vzz_1e21_V_per_m2": -1.62, "asymmetry": 0.0, "Vzz_axis": "along c", "isotope": "49Ti", "quadrupole_coupling_size_MHz": 9.66, "highest_NQR_line_MHz": 2.07}, "Rh1": {"Vzz_1e21_V_per_m2": 6.14, "asymmetry": 0.79}, "Rh2": {"Vzz_1e21_V_per_m2": -5.27, "asymmetry": 0.26}, "Ge": {"Vzz_1e21_V_per_m2": 0.24, "asymmetry": 0.0, "isotope": "73Ge", "quadrupole_coupling_size_MHz": 1.15, "highest_NQR_line_MHz": 0.192}}}, "ground_state": {"method": "r²SCAN", "program": "dft", "energy_above_hull_meV_per_atom": 42, "magnetic_order": "none"}, "notes_on_the_results": {"notes": ["At Rh1, Rh2 and Ge, a coarser mesh of k-points may change the gradient by up to a quarter, or by 0.04 × 10²¹ V/m² where it is small."]}, "run_times": {"this_property": ["r²SCAN single point with electric field gradients (8 atoms, 3,564 k-points): 19 s on 16 vCPUs (AMD EPYC).", "r²SCAN single point with electric field gradients (8 atoms, 1,584 k-points): 30 s on 4 vCPUs (AMD EPYC).", "Together these used 7.1 vCPU-minutes."]}}